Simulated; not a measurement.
{"series": "Capture at the levels of Hf_Si–O_i in α-quartz SiO₂", "what_changes": "the charge", "about": "These values are gathered from the members' own records, and the series may have further members that aren't given here. A pair of members is compared in the methods that have both. The methods disagree on it if two put it in opposite orders, each by more than any stated margin, and it's otherwise too close to tell if one is within that margin. Signs are counted likewise. A percentage is null where the mean size is within the margin. Agreement between methods doesn't show that they're right.", "quantities": [{"quantity": "the level above the valence band, in eV", "methods_and_checks": ["DFT, in supercells of 120 to 224 sites, with the screened hybrid HSE06, r²SCAN with 1/ε∞ of exact exchange (DD-r²SCAN), the middle-range hybrid HISS and plain r²SCAN. Each has its own band edges and its own curves, along the line between the two charges' minima. A small v is a vacancy. HSE06's levels passed their lab check, missing 55 measured ones, mostly in Si, Ge and GaN, by 0.13 eV on average (10% of the gap), while HISS's and r²SCAN's failed it. HSE06's differences within a host missed by 0.14 eV, nearly their own mean size, its only three in oxides were about 0.4 eV too shallow, and no gate oxide or silicon nitride was checked."], "members": [{"member": "(+2/+1)", "note": "Its own record has further notes. In Hf_Si–O_i(+2), Hf has left its site. In Hf_Si–O_i(+1), Hf has left its site.", "HSE06": 1.17, "DD-r²SCAN": 2.79, "HISS": 1.74}, {"member": "(+1/0)", "note": "Its own record has further notes. In Hf_Si–O_i(+1), Hf has left its site.", "HSE06": 1.48, "DD-r²SCAN": 3.18, "HISS": 2.13, "r²SCAN": 0.54}, {"member": "(0/-1)", "note": "Its own record has further notes.", "HSE06": 3.56, "DD-r²SCAN": 5.15, "HISS": 4.28, "r²SCAN": 2.53}]}, {"quantity": "the mean of the two charges' relaxation energies, in eV", "methods_and_checks": ["DFT, in supercells of 120 to 224 sites, with the screened hybrid HSE06, r²SCAN with 1/ε∞ of exact exchange (DD-r²SCAN), the middle-range hybrid HISS and plain r²SCAN. Each has its own band edges and its own curves, along the line between the two charges' minima. A small v is a vacancy. These missed their lab check: 20 in HSE06, mostly in GaN, were too large by 0.17 eV on average (53% of their mean), as an offset and not a factor, though changes within a host were good to 28%."], "members": [{"member": "(+2/+1)", "note": "Its own record has further notes. In Hf_Si–O_i(+2), Hf has left its site. In Hf_Si–O_i(+1), Hf has left its site. r²SCAN's rests on an extended curve.", "HSE06": 1.67, "DD-r²SCAN": 1.86, "HISS": 1.82, "r²SCAN": 1.44}, {"member": "(+1/0)", "note": "Its own record has further notes. In Hf_Si–O_i(+1), Hf has left its site. r²SCAN's rests on an extended curve.", "HSE06": 3.18, "DD-r²SCAN": 3.44, "HISS": 3.4, "r²SCAN": 2.92}, {"member": "(0/-1)", "note": "Its own record has further notes. HSE06's, HISS's and r²SCAN's rest on an extended curve.", "HSE06": 3.83, "DD-r²SCAN": 4.44, "HISS": 4.45, "r²SCAN": 3.18}], "agreement": {"margin": 0.03, "all methods": {"on_each_member's_sign": {"agree": 3, "disagree": 0}, "on_each_pair's_order": {"agree": 3, "disagree": 0}}, "DD-r²SCAN against HSE06": {"on_each_member's_sign": {"agree": 3, "disagree": 0}, "on_each_pair's_order": {"agree": 3, "disagree": 0}, "mean_difference": 0.353, "mean_absolute_difference_as_percent_of_the_mean_size": 12.2, "mean_absolute_difference_in_changes_between_members_as_percent_of_their_mean_size": 19.4}, "HISS against HSE06": {"on_each_member's_sign": {"agree": 3, "disagree": 0}, "on_each_pair's_order": {"agree": 3, "disagree": 0}, "mean_difference": 0.33, "mean_absolute_difference_as_percent_of_the_mean_size": 11.4, "mean_absolute_difference_in_changes_between_members_as_percent_of_their_mean_size": 21.8}, "r²SCAN against HSE06": {"on_each_member's_sign": {"agree": 3, "disagree": 0}, "on_each_pair's_order": {"agree": 3, "disagree": 0}, "mean_difference": -0.38, "mean_absolute_difference_as_percent_of_the_mean_size": 13.1, "mean_absolute_difference_in_changes_between_members_as_percent_of_their_mean_size": 19.4}}}, {"quantity": "the classical barrier to capturing an electron, in eV, where the level is in the gap and the curves give one under 2.5", "methods_and_checks": ["DFT, in supercells of 120 to 224 sites, with the screened hybrid HSE06, r²SCAN with 1/ε∞ of exact exchange (DD-r²SCAN), the middle-range hybrid HISS and plain r²SCAN. Each has its own band edges and its own curves, along the line between the two charges' minima. A small v is a vacancy. These missed their lab check: half of 16 in HSE06 were 0.12 to 2.3 eV where the measured activation energy is under 0.09, so a high one doesn't show that the real capture is slow."], "members": [{"member": "(+2/+1)", "note": "Its own record has further notes. In Hf_Si–O_i(+2), Hf has left its site. In Hf_Si–O_i(+1), Hf has left its site. HSE06's is over 2.5."}, {"member": "(+1/0)", "note": "Its own record has further notes. In Hf_Si–O_i(+1), Hf has left its site."}, {"member": "(0/-1)", "note": "Its own record has further notes. HSE06's, HISS's and r²SCAN's rest on an extended curve.", "HSE06": 0.02, "DD-r²SCAN": 0.0, "HISS": 0.04, "r²SCAN": 0.0}]}, {"quantity": "the classical barrier to capturing a hole, in eV, where the level is in the gap and the curves give one under 2.5", "methods_and_checks": ["DFT, in supercells of 120 to 224 sites, with the screened hybrid HSE06, r²SCAN with 1/ε∞ of exact exchange (DD-r²SCAN), the middle-range hybrid HISS and plain r²SCAN. Each has its own band edges and its own curves, along the line between the two charges' minima. A small v is a vacancy. These missed their lab check: half of 16 in HSE06 were 0.12 to 2.3 eV where the measured activation energy is under 0.09, so a high one doesn't show that the real capture is slow."], "members": [{"member": "(+2/+1)", "note": "Its own record has further notes. In Hf_Si–O_i(+2), Hf has left its site. In Hf_Si–O_i(+1), Hf has left its site. r²SCAN's rests on an extended curve.", "HSE06": 0.03, "HISS": 0.0}, {"member": "(+1/0)", "note": "Its own record has further notes. In Hf_Si–O_i(+1), Hf has left its site. HSE06's and r²SCAN's rest on an extended curve.", "HSE06": 0.03, "HISS": 0.0}, {"member": "(0/-1)", "note": "Its own record has further notes.", "r²SCAN": 0.07}]}]}